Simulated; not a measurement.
{"material": "I4/m Nb₅Se₄(110) on P4/mbm V₃B₂(110)", "family": "joints between two conductors", "design": {"substrate": "V3B2", "film": "Nb5Se4", "fit": 1}, "method": "One abrupt interface between two stoichiometric slabs in vacuum, at 0 K, with the film strained to the substrate. Indices are on the axes of each space group's standard setting. Each crystal was relaxed beforehand in r²SCAN+rVV10 in VASP. The learned potential PET-MAD ranked its faces and endings, and with D3 chose the arrangement, and but for magnetic metals and some other magnets set the film's thinning and inner displacements and each slab's far face, which DFT holds as they are. r²SCAN+rVV10 in our DFT code (PAW, 480 eV, dipole correction) relaxed up to 6 Å on each side of the interface, and the same atoms of each slab alone, for up to three pairs of endings. The values are those of the pair with the highest work of separation less the cost of its two cuts, which is the potential's less what the bare slabs gain in DFT.", "check_against_measurements": {"summary": "The works were compared with published values for 30 pairs. The 6 pairs of solid elements, whose values rest on estimated surface energies, were 0.27 J/m² off (root mean square), but the 24 of a metal on a carbide, nitride or boride, mostly measured as liquid drops and then raised by 28% (the median by which the solid metals' calculated surface energies exceed their liquids' measured surface tensions), were 1.3 J/m² too high on average, and their differences hardly beat predicting none (1.15 against 1.26 J/m²). The work functions of 41 faces, nearly all of elements, were 0.31 eV off, and 0.11 eV too low on average. Works between other compounds, and the distance, are unchecked. About a fifth of the library was added after this comparison: most of its magnets, ordered alloys and semimetals, every crystal of over 24 atoms, and those with Pr, Nd or a noble gas.", "properties": {"work of separation": {"bar": "missed, with an error in a change of 1.18 J/m², against a bar of 0.45 and 1.44 for predicting no change", "least_change_taken_as_resolved": "1.45 J/m²"}, "contact potential": {"bar": "missed, with an error in a change of 0.41 eV, against a bar of 0.30 and 0.82 for predicting no change", "least_change_taken_as_resolved": "0.45 eV"}}}, "warnings": ["Nothing tests how far the two crystals would react in time, or whether this interface could be grown. Other faces, endings or oxygen contents can give very different values."], "substrate": {"formula": "V3B2", "space_group": "P4/mbm", "lattice_lengths_A": [5.698, 5.698, 3.003], "face": "(110)", "cells_in_the_ending": 1, "outer_planes_before_relaxing": "V, V₂ at 0.6 Å, V at 1.2 Å, B at 1.7 Å", "on_the_relaxed_bare_face": "each element's outermost atom lies at a depth of 0.0 Å for V and 1.6 Å for B", "bare_work_function_eV": 4.98}, "film": {"formula": "Nb5Se4", "space_group": "I4/m", "lattice_lengths_A": [9.904, 9.904, 3.444], "face": "(110)", "cells_in_the_ending": 1, "outer_planes_before_relaxing": "NbSe, Se at 0.8 Å, Nb at 1.9 Å, Nb at 2.4 Å", "on_the_relaxed_bare_face": "each element's outermost atom lies at a depth of 0.0 Å for Se and 0.5 Å for Nb", "note": "The lattice lengths are the unstrained crystal's, and the bare levels the strained film's.", "bare_work_function_eV": 3.74}, "fit": "3 cells of Nb₅Se₄(110) on 3 of V₃B₂(110), with [1-1-3] along [1-11], in 72.6 Å² and 144 atoms; the film is strained by +4.1% and −3.7% in the plane and +0.1% along its normal", "values": {"work_of_separation_J_per_m2": 2.75, "shortest_distance_across_A": 2.45, "contact_potential_eV": -1.25}, "standard_errors": {}, "definitions": {"work_of_separation_J_per_m2": "The energy to part the interface into two relaxed slabs, with the film still strained.", "shortest_distance_across_A": "The shortest distance between an atom of the substrate and one of the film.", "contact_potential_eV": "The film's work function less the substrate's, on the bare faces that join."}, "search": ["the learned potential PET-MAD, with D3's dispersion, relaxed 32 placings of 3 pairs of endings, and has a work of separation of 3.22 J/m² for this one", "V₃B₂ ends, before relaxing and in one cell of its face, in V, V₂ at 0.6 Å, V at 1.2 Å, B at 1.7 Å", "Nb₅Se₄ ends, before relaxing and in one cell of its face, in NbSe, Se at 0.8 Å, Nb at 1.9 Å, Nb at 2.4 Å"], "other_endings": ["in the same DFT with V₃B₂ ending in V, V at 0.6 Å, B at 1.1 Å, V₂B₂ at 2.0 Å (the cut goes through a plane of V₂, and leaves it partly filled, with V), which ranks 0.41 J/m² behind: contact potential −0.19 eV and work of separation 2.51 J/m², with a bare work function of 3.93 eV for V₃B₂ and Nb–B nearest across (its joined cell's furthest atom, of Nb, moved 1.64 Å; less sure, for a rearranged joined cell)", "in the same DFT with V₃B₂ ending in B, V₂B₂ at 0.9 Å, B at 1.8 Å, V at 2.3 Å, which ranks 0.63 J/m² behind: contact potential −1.58 eV and work of separation 2.13 J/m², with a bare work function of 5.32 eV for V₃B₂ and Se–B nearest across (its joined cell's furthest atom, of Nb, moved 1.25 Å; less sure, for a rearranged joined cell)"], "bonding": "shortest distance across 2.45 Å (Se–V, the film's atom first); contacts within 1.17 times their covalent radii and 0.7 Å of both atoms' shortest: Se–V 19.3 per nm² at 2.45–3.12 Å, Nb–V 12.4 per nm² at 2.66–3.33 Å", "structure": {"cell_A": [[3.003, 8.058, 0.0], [-9.008, 0.0, 0.0], [0.0, 0.0, 38.4]], "symbols": "B V V B B B V V V V B V V B B B V V V V B V V B B B V V V V B V V B B B V V V V B V V B B B V V V V B V V B B B V V V V B V V B B B V V V V B V V B B B V V V V B V V B B B V V V V Se Nb Se Nb Nb Nb Se Nb Se Se Nb Se Nb Nb Nb Se Nb Se Se Nb Se Nb Nb Nb Se Nb Se Se Nb Se Nb Nb Nb Se Nb Se Se Nb Se Nb Nb Nb Se Nb Se Se Nb Se Nb Nb Nb Se Nb Se", "substrate_atoms": 90, "positions_from_the_learned_potential_A": [[-6.0, 2.02, 6.94], [-4.5, 3.43, 7.61], [-4.5, 0.61, 7.61], [-6.0, 5.16, 7.77], [-6.0, 6.93, 7.77], [-6.01, 2.02, 8.63], [-4.5, 6.04, 9.03], [-6.0, 0.01, 9.67], [-6.01, 4.02, 9.68], [-4.5, 2.01, 10.27], [-6.0, 6.04, 10.78], [-4.5, 7.48, 11.69], [-4.5, 4.61, 11.69], [-6.01, 1.11, 11.69], [-6.01, 2.91, 11.69], [-6.01, 6.04, 12.57], [-4.51, 2.01, 13.11], [-6.01, 4.03, 13.69], [-3.0, 8.05, 13.69], [-4.51, 6.05, 14.27], [-6.01, 2.01, 14.81], [-4.52, 3.46, 15.67], [-4.5, 0.57, 15.71], [-6.03, 5.14, 15.72], [-6.03, 6.95, 15.71], [-6.02, 1.99, 16.6], [-4.52, 6.03, 17.0], [-2.98, 7.97, 17.83], [-6.02, 4.02, 17.76], [-4.52, 2.0, 18.12], [-3.0, 2.02, 6.94], [-1.5, 3.43, 7.61], [-1.5, 0.61, 7.61], [-3.0, 5.16, 7.77], [-3.0, 6.93, 7.77], [-3.0, 2.02, 8.63], [-1.5, 6.04, 9.03], [-3.0, 0.01, 9.67], [-3.0, 4.02, 9.68], [-1.5, 2.01, 10.27], [-3.0, 6.04, 10.78], [-1.5, 7.48, 11.69], [-1.5, 4.61, 11.69], [-3.0, 1.11, 11.69], [-3.0, 2.91, 11.69], [-3.0, 6.04, 12.57], [-1.5, 2.01, 13.11], [-3.0, 4.04, 13.68], [0.0, 8.05, 13.69], [-1.49, 6.05, 14.27], [-3.01, 2.02, 14.77], [-1.49, 3.46, 15.68], [-1.5, 0.59, 15.69], [-2.99, 5.14, 15.7], [-2.99, 6.95, 15.72], [-3.04, 2.03, 16.53], [-1.49, 6.04, 17.07], [-3.0, 0.05, 17.8], [-3.07, 4.07, 17.71], [-1.52, 2.05, 18.0], [0.0, 2.02, 6.94], [-7.51, 3.43, 7.61], [-7.51, 0.61, 7.61], [0.0, 5.16, 7.77], [0.0, 6.93, 7.77], [-0.0, 2.02, 8.63], [1.5, 6.04, 9.03], [0.0, 0.01, 9.67], [-0.0, 4.02, 9.68], [-7.51, 2.01, 10.27], [0.0, 6.04, 10.78], [1.5, 7.48, 11.69], [1.5, 4.61, 11.69], [-0.0, 1.11, 11.69], [-0.0, 2.91, 11.69], [0.0, 6.04, 12.57], [-7.51, 2.01, 13.11], [0.01, 4.04, 13.69], [-6.0, 8.06, 13.69], [1.5, 6.05, 14.27], [0.01, 2.02, 14.79], [-7.51, 3.46, 15.72], [-7.5, 0.56, 15.71], [0.02, 5.16, 15.75], [0.02, 6.95, 15.75], [0.03, 2.03, 16.57], [1.54, 6.06, 17.16], [-5.92, 8.06, 17.72], [0.02, 4.07, 17.79], [-7.51, 2.05, 18.23], [-5.86, 5.03, 31.46], [-1.19, 2.19, 31.01], [-0.55, 4.71, 30.91], [1.35, 5.84, 29.56], [-2.79, 3.11, 29.01], [0.18, 3.14, 28.75], [-6.76, 4.39, 27.49], [-6.14, 6.9, 26.85], [-1.42, 4.07, 26.73], [1.99, 6.29, 24.48], [-2.3, 3.46, 24.36], [0.34, 3.3, 23.75], [-6.57, 4.57, 22.52], [-3.67, 4.59, 22.2], [-0.73, 4.64, 21.69], [1.3, 5.76, 20.32], [-5.12, 5.61, 19.8], [-0.31, 2.81, 19.97], [-3.86, 2.35, 31.46], [-5.2, 7.56, 31.01], [-7.56, 2.02, 30.91], [-5.66, 3.15, 29.56], [-0.79, 0.42, 29.01], [-6.83, 0.45, 28.75], [-4.76, 1.71, 27.49], [-4.13, 4.21, 26.85], [-8.42, 1.39, 26.73], [-5.02, 3.6, 24.48], [-0.3, 0.78, 24.36], [-6.66, 0.57, 23.73], [-4.58, 1.86, 22.56], [-1.63, 1.87, 22.25], [-7.67, 1.87, 21.71], [-5.74, 3.1, 20.24], [-3.02, 2.93, 20.17], [-7.44, 0.1, 19.84], [1.15, 7.72, 31.46], [-3.19, 4.88, 31.01], [-2.56, 7.39, 30.91], [-3.66, 0.47, 29.56], [-4.79, 5.8, 29.01], [-1.82, 5.83, 28.75], [0.24, 7.08, 27.49], [-2.13, 1.52, 26.85], [-3.42, 6.76, 26.73], [-3.02, 0.92, 24.48], [-4.3, 6.15, 24.36], [-1.69, 5.98, 23.76], [0.41, 7.23, 22.56], [-5.65, 7.22, 22.18], [-2.7, 7.2, 21.62], [-3.79, 0.41, 20.28], [-1.16, 0.18, 20.04], [-2.2, 5.5, 19.59]], "relaxed_positions_A": [[-6.0, 2.02, 6.94], [-4.5, 3.43, 7.61], [-4.5, 0.61, 7.61], [-6.0, 5.16, 7.77], [-6.0, 6.93, 7.77], [-6.01, 2.02, 8.63], [-4.5, 6.04, 9.03], [-6.0, 0.01, 9.67], [-6.01, 4.02, 9.68], [-4.5, 2.01, 10.27], [-6.0, 6.04, 10.78], [-4.5, 7.48, 11.69], [-4.5, 4.61, 11.69], [-6.01, 1.11, 11.69], [-6.01, 2.91, 11.69], [-6.01, 6.04, 12.57], [-4.51, 2.01, 13.11], [-6.01, 4.03, 13.7], [-3.0, 8.05, 13.71], [-4.51, 6.04, 14.27], [-6.01, 2.01, 14.82], [-4.53, 3.45, 15.67], [-4.51, 0.57, 15.72], [-6.03, 5.14, 15.73], [-6.02, 6.94, 15.72], [-6.02, 2.0, 16.62], [-4.52, 6.02, 17.03], [-2.99, 7.97, 17.84], [-6.02, 4.03, 17.78], [-4.52, 2.04, 18.15], [-3.0, 2.02, 6.94], [-1.5, 3.43, 7.61], [-1.5, 0.61, 7.61], [-3.0, 5.16, 7.77], [-3.0, 6.93, 7.77], [-3.0, 2.02, 8.63], [-1.5, 6.04, 9.03], [-3.0, 0.01, 9.67], [-3.0, 4.02, 9.68], [-1.5, 2.01, 10.27], [-3.0, 6.04, 10.78], [-1.5, 7.48, 11.69], [-1.5, 4.61, 11.69], [-3.0, 1.11, 11.69], [-3.0, 2.91, 11.69], [-3.0, 6.04, 12.57], [-1.5, 2.01, 13.11], [-3.0, 4.03, 13.7], [-0.0, 8.05, 13.71], [-1.5, 6.05, 14.27], [-3.01, 2.01, 14.79], [-1.5, 3.46, 15.68], [-1.5, 0.58, 15.7], [-3.0, 5.14, 15.71], [-2.99, 6.95, 15.74], [-3.03, 2.02, 16.55], [-1.5, 6.04, 17.06], [-3.0, 0.05, 17.83], [-3.08, 4.04, 17.73], [-1.54, 2.03, 18.05], [0.0, 2.02, 6.94], [-7.51, 3.43, 7.61], [-7.51, 0.61, 7.61], [0.0, 5.16, 7.77], [0.0, 6.93, 7.77], [-0.0, 2.02, 8.63], [1.5, 6.04, 9.03], [0.0, 0.01, 9.67], [-0.0, 4.02, 9.68], [-7.51, 2.01, 10.27], [0.0, 6.04, 10.78], [1.5, 7.48, 11.69], [1.5, 4.61, 11.69], [-0.0, 1.11, 11.69], [-0.0, 2.91, 11.69], [0.0, 6.04, 12.57], [-7.51, 2.01, 13.11], [0.01, 4.04, 13.71], [-6.01, 8.05, 13.7], [1.5, 6.05, 14.27], [0.01, 2.01, 14.81], [-7.51, 3.45, 15.71], [-7.5, 0.57, 15.72], [0.02, 5.16, 15.75], [0.01, 6.95, 15.76], [0.02, 2.02, 16.59], [1.53, 6.06, 17.14], [-5.95, 8.04, 17.74], [0.01, 4.06, 17.77], [-7.51, 2.06, 18.25], [-5.81, 5.08, 31.58], [-1.15, 2.24, 31.14], [-0.51, 4.75, 31.03], [1.39, 5.88, 29.69], [-2.75, 3.16, 29.14], [0.22, 3.18, 28.88], [-6.72, 4.44, 27.62], [-6.09, 6.94, 26.98], [-1.37, 4.12, 26.85], [2.03, 6.33, 24.61], [-2.26, 3.51, 24.49], [0.37, 3.33, 23.81], [-6.52, 4.57, 22.64], [-3.67, 4.58, 22.3], [-0.76, 4.65, 21.76], [1.34, 5.82, 20.61], [-5.06, 5.64, 19.86], [-0.29, 2.85, 19.99], [-3.81, 2.39, 31.58], [-5.15, 7.61, 31.14], [-7.52, 2.06, 31.03], [-5.61, 3.2, 29.69], [-0.74, 0.47, 29.14], [-6.78, 0.5, 28.88], [-4.72, 1.75, 27.62], [-4.09, 4.25, 26.98], [-8.38, 1.43, 26.85], [-4.97, 3.65, 24.61], [-0.25, 0.82, 24.49], [-6.62, 0.6, 23.8], [-4.56, 1.88, 22.65], [-1.62, 1.89, 22.35], [-7.67, 1.88, 21.79], [-5.74, 3.11, 20.3], [-2.98, 2.96, 20.22], [-7.43, 0.12, 19.89], [1.19, 7.76, 31.58], [-3.15, 4.92, 31.14], [-2.51, 7.44, 31.03], [-3.61, 0.51, 29.69], [-4.75, 5.84, 29.14], [-1.78, 5.87, 28.88], [0.29, 7.12, 27.62], [-2.09, 1.57, 26.98], [-3.38, 6.8, 26.85], [-2.97, 0.96, 24.61], [-4.26, 6.19, 24.49], [-1.65, 6.02, 23.82], [0.42, 7.29, 22.69], [-5.64, 7.25, 22.29], [-2.7, 7.18, 21.69], [-3.78, 0.42, 20.36], [-1.11, 0.25, 20.12], [-2.2, 5.52, 19.6]], "largest_force_eV_per_A": 0.057}, "run_times": ["structure search with the learned potential PET-MAD and D3 (144 atoms): 296 s on 16 vCPUs (AMD EPYC).", "r²SCAN+rVV10 relaxation of a slab in our DFT code, 7 runs (54 to 144 atoms): 78 to 681 s each on 16 vCPUs (Intel Xeon).", "r²SCAN+rVV10 single point of a slab in our DFT code, 7 runs (54 to 144 atoms): 66 to 382 s each on 16 vCPUs (AMD EPYC, Intel Xeon)."]}